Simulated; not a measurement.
{"formula": "MnO2", "space_group": "Pbcn", "property": "band gap and magnetic moments under pressure", "method": {"name": "r²SCAN+U (U = 1.7 eV on Mn), from cells of slightly less and more volume with the shape and atoms relaxed, at 0 K", "program": "dft", "known_error": "In our tests of r²SCAN on nine mostly stiff crystals without moments, the gap's dE/d ln V was on average 1.0 eV from the measured one and its dE/dP 7 meV per GPa, though a soft crystal's error per GPa can be many times that, and those tests say nothing of a magnet's slopes."}, "notes": ["The remaining notes are on the crystal's structure and ground state.", "In our tests on oxides, the gap in r²SCAN with a U missed measured ones by 0.5 eV on average, and was about as often too wide as too narrow.", "r²SCAN+U can choose the wrong magnetic order, or give one to a crystal that really has none."], "caution": "Some of these results are doubtful; see the notes after them.", "structure": {"cell": {"a": 4.285, "b": 5.309, "c": 4.81}, "sites": [["Mn", "4c", 0, 0.1419, 0.25], ["O", "8d", 0.2336, 0.114, 0.5791]], "relaxed_in": "r²SCAN+U (U = 1.7 eV on Mn)", "starting_structure": "a calculated one from the Open Quantum Materials Database"}, "values": {"gap_slope_with_pressure_meV_per_GPa": 1.8, "gap_slope_with_log_volume_eV": -0.42, "least_direct_gap_slope_with_log_volume_eV": -0.7, "log_moment_slope_with_log_volume": 0.57, "hydrostatic_bulk_modulus_GPa": 227}, "measured": ["Measured on MnO2 (phase not stated): bulk modulus 340 GPa (polycrystal, adiabatic, Birch-Murnaghan fit, initial density 4.31 g/cm3, shock-wave Hugoniot).", "Measured on MnO2 (pyrolusite, P42/mnm): bulk modulus 260 GPa (isothermal)."], "ground_state": {"method": "r²SCAN+U", "program": "dft", "energy_above_hull_meV_per_atom": 18, "band_gap_eV": 1.21, "magnetic_order": "antiferromagnetic"}, "notes_on_the_results": {"notes": ["With 2% less and more volume (steps of 0.02 in ln V), and the shape and atoms relaxed, in the same magnetic order, the pressure changes by +4.80 and −4.30 GPa, which is a bulk modulus of 227 GPa. Each 1% of volume changes a by 0.46%, b by 0.26% and c by 0.29%.", "The r²SCAN+U gap changes by +8 meV when squeezed and by −9 meV when stretched, so dE/d ln V is −0.42 eV and dE/dP is 1.8 meV per GPa.", "The least direct gap changes by +12 meV when squeezed and by −16 meV when stretched, so its dE/d ln V is −0.70 eV and its dE/dP is 3.1 meV per GPa.", "The integral of the spin density's size, which is 1.02 μB per atom, changes by −1.11% when squeezed and by +1.17% when stretched, so d ln m/d ln V is 0.57.", "A slope of under 1 eV in the volume is within the method's error, so even its sign is unsure.", "The remaining notes are on the crystal's structure and ground state.", "The crystal lies 18 meV per atom above another structure of this formula, a measured one (COD 1514234) in space group P4_2/mnm."]}, "run_times": {"this_property": ["r²SCAN+U relaxation in a fixed cell, 6 runs (12 atoms, 360 k-points, spin-polarised): from 25 s (3 steps) to 54 s (4 steps) on 16 vCPUs (Intel Xeon), summing to 4.0 min.", "r²SCAN+U single point with band energies, 3 runs (12 atoms, 360 k-points, bands at 76 k-points, spin-polarised): 14 to 26 s each on 16 vCPUs (Intel Xeon), summing to 54 s.", "Together these used 78 vCPU-minutes."]}}